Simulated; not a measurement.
{"formula": "SrFe2B6", "space_group": "Immm", "property": "Bader charges", "method": {"name": "r²SCAN, with Bader's analysis of the density", "program": "our DFT code", "known_error": "In our tests on over 100 crystals, our DFT code's and VASP's mean charges of an element differed by 0.01 e in the median, and by about 0.3 e at most, in perchlorates, where our DFT code's match a calculation with all the electrons."}, "notes": ["Sites are numbered by element in the order of the structure's list, and are given only where an element's atoms differ by 0.05 e or more.", "A Bader charge is not an oxidation state: in a salt it's usually smaller, and in an alloy it also counts how the atoms share the space.", "Our own script averages the atoms' charges, and gives any maximum of the density on a bond between two like atoms of a non-metal or metalloid to those atoms.", "Electrons between the atoms, as in an electride, count as an atom's unless the density has a maximum there.", "The remaining notes are on the crystal's structure and ground state.", "r²SCAN puts the magnetic metals Cr, Fe and Co too low in energy beside many of their compounds, so one that has been made can seem unstable, most of all where that element is among its competing phases.", "A non-collinear magnetic order, of which none was calculated, may be lower.", "r²SCAN can give a metal moments that are too large, or that the real one lacks, and can choose the wrong order."], "caution": "The crystal's structure or ground state is in some doubt; see the notes after the results.", "values": {"mean_charges_e": {"Sr": 1.32, "Fe": 0.56, "B": -0.41}, "charges_of_unlike_sites_e": {"B1": -0.44, "B2": -0.39}, "mean_basin_volumes_Å3": {"Sr": 14.5, "Fe": 9.4, "B": 8.4}}, "structure": {"cell": {"a": 3.072, "b": 6.569, "c": 8.306}, "sites": [["Sr", "2a", 0, 0, 0], ["Fe", "4j", 0.5, 0, 0.3415], ["B", "4h", 0, 0.1346, 0.5], ["B", "8l", 0, 0.2317, 0.3028]], "relaxed_in": "r²SCAN", "starting_structure": "a calculated one from the Alexandria database"}, "ground_state": {"method": "r²SCAN", "program": "our DFT code", "energy_above_hull_meV_per_atom": 143, "magnetic_order": "antiferromagnetic"}, "notes_on_the_results": {"notes": ["The remaining notes are on the crystal's structure and ground state.", "In its magnetic order, a distortion strains the crystal by up to 0.3% and shifts atoms by up to 0.03 Å, which is averaged out in the structure that is given."]}, "run_times": {"this_property": ["Our DFT code, r²SCAN single point with Bader charges (18 atoms, 540 k-points, spin-polarised): 24 s on 16 vCPUs (AMD EPYC)."]}}